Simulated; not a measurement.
{"formula": "Sm3Ir2Si2", "space_group": "Cmcm", "property": "vacancy", "of": {"defect": "Ir vacancy", "site": ["Ir", "4c", 0, 0.3187, 0.25], "charge": 0}, "method": {"name": "r²SCAN supercell, relaxed in a fixed cell", "program": "our DFT code", "known_error": "In 25 pure metals the vacancy's energy was 0.3 eV from the measured one on average and up to 1.1 eV off; no alloy or metallic compound was checked, and of magnetic compounds only two oxides, whose O vacancies were 0.3 and 0.9 eV too high."}, "notes": ["It is in a supercell of 70 atoms that repeats every 10.6 Å.", "The 4f electrons of Sm are held in the core, so their moments are left out, and their number can't change beside a vacancy.", "In the compound the chemical potential of Ir is at most its element's, and wherever it is lower, the vacancy costs less by as much.", "An element's sites are numbered in the order in which the structure lists them.", "The values leave out spin–orbit coupling.", "The remaining notes are on the crystal's structure and ground state.", "Sm is calculated as trivalent, with its 4f electrons held in the core, so their moment and levels are left out. Its PAW file is pslibrary's, regenerated with an added f projector that was set by agreement with VASP.", "The ground state's values with spin–orbit coupling are our DFT code's without it, plus the changes that VASP finds in r²SCAN, since our DFT code can't add it with our PAW files that hold 4f electrons in the core."], "structure": {"cell": {"a": 4.12, "b": 10.602, "c": 13.329}, "sites": [["Sm", "4c", 0, 0.02, 0.25], ["Sm", "8f", 0, 0.271, 0.6044], ["Ir", "4a", 0, 0, 0], ["Ir", "4c", 0, 0.3187, 0.25], ["Si", "8f", 0, 0.4408, 0.0879]], "relaxed_in": "r²SCAN", "starting_structure": "a measured one from the Crystallography Open Database"}, "values": {"formation_energy_with_its_atom_put_in_its_element_eV": 2.51, "the_same_with_no_atom_moved_eV": 2.66, "element_as": "fcc Ir (space group Fm-3m)", "change_of_net_moment_without_4f_moments_muB": 0.0}, "ground_state": {"method": "r²SCAN", "program": "our DFT code", "energy_above_hull_meV_per_atom": 0, "magnetic_order_without_4f_moments": "none"}, "notes_on_the_results": {"notes": ["Of the sites that DFT relaxed, the cheapest is Ir2.", "Relaxing moves the nearest atoms: 2 Si by 0.07 Å outwards; 6 Sm by between 0.10 Å inwards and 0.03 Å outwards.", "A learned potential (PET-OMat) gave DFT its first guess, and found no other low minimum by pushing the atoms around this vacancy. A further site was relaxed only with that potential, which puts Ir1 higher, though it can misrank them."]}, "run_times": {"this_property": ["The learned potential PET-OMat, relaxations of a supercell with a vacancy (69 atoms, 2 defect positions): 29 s on 16 vCPUs (AMD EPYC).", "Our DFT code, r²SCAN relaxation in a fixed cell, 2 runs (18 k-points): 32 s (70 atoms, 4 steps) and 42 s (69 atoms, 5 steps) on 16 vCPUs (AMD EPYC).", "Our DFT code, r²SCAN single point, 5 runs: from 35 s (14 atoms, 600 k-points) to 8.4 min (69 atoms, 18 k-points, spin-polarised) on 16 vCPUs, summing to 17 min.", "Our DFT code, r²SCAN single point (14 atoms, 90 k-points): 41 s on 4 vCPUs (Intel Xeon).", "Together these used 5.1 vCPU-hours.", "Its runs, timed or not, include those on the perfect crystal, but not any shared ones behind its element's energy."]}}